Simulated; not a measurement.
{"formula": "La3Mg2Zn7", "space_group": "R-3m", "property": "plasma frequency and Fermi velocity", "method": {"name": "r²SCAN", "program": "The DFT code and BoltzTraP2 26.3.1", "known_error": "In our tests on 28 metals, its plasma frequencies missed the measured ones by 13% in the median and were mostly too high, most of all in the magnets Fe and FeSn, at 1.7 and 2.6 times the measured."}, "notes": ["BoltzTraP2 interpolated the bands from 1794 irreducible k-points. The sums over the Fermi surface are at 300 K, without spin–orbit coupling. The plasma frequency is Drude's, unscreened. All electrons are taken to have one mean free path λ, which isn't calculated. Correlations that make electrons heavier are left out."], "structure": {"cell": {"a": 5.683, "c": 26.693}, "sites": [["La", "3a", 0, 0, 0], ["La", "6c", 0, 0, 0.1407], ["Mg", "6c", 0, 0, 0.3336], ["Zn", "3b", 0, 0, 0.5], ["Zn", "18h", 0.1653, 0.8347, 0.2492]], "relaxed_in": "r²SCAN", "starting_structure": "a calculated one from the Alexandria database"}, "values": {"plasma_frequency_eV": 3.68, "rms_fermi_velocity_1e5_m_per_s": 3.96, "resistivity_times_mean_free_path_1e-16_ohm_m2": 15.5, "lowest_plasma_frequency_eV": 3.35, "highest_plasma_frequency_eV": 3.83, "resistivity_times_mean_free_path_along_best_axis_1e-16_ohm_m2": 14.7, "resistivity_times_mean_free_path_along_worst_axis_1e-16_ohm_m2": 17.2}, "ground_state": {"method": "r²SCAN", "program": "dft", "energy_above_hull_meV_per_atom": 67, "magnetic_order": "none"}, "notes_on_the_results": {"notes": ["The plasma frequency is 3.83 eV in the ab plane and 3.35 along c, with a root mean square of 3.68. On their own k-mesh, these sums have 0.68 states per eV and atom at the Fermi level.", "The resistivity times λ is 14.7 × 10⁻¹⁶ Ω m² in the ab plane and 17.2 along c, with a harmonic mean of 15.5."]}, "run_times": {"this_property": ["r²SCAN single point with band energies (12 atoms, 196 k-points, bands at 40 k-points): 21 s on 4 vCPUs (AMD EPYC).", "r²SCAN single point with band energies, 8 runs (12 atoms, 196 k-points): from 9 s (bands at 98 k-points) to 79 s (bands at 1,794 k-points) on 16 vCPUs (AMD EPYC), summing to 4.1 min.", "BoltzTraP2, band interpolation and Boltzmann transport, 5 runs (12 atoms, 7 bands): from 3 s (40 irreducible k-points) to 21 s (1,794 irreducible k-points) on 4 vCPUs (AMD EPYC), summing to 35 s.", "Together these used 69 vCPU-minutes."]}}